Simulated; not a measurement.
{"formula": "Sc6CuZn5", "space_group": "Cmmm", "property": "electric field gradients and quadrupole couplings", "method": {"name": "r²SCAN", "program": "dft", "known_error": "In our tests on 74 crystals, 83 quadrupole couplings of various elements lay typically 10% from the measured ones, and within 25% four times in five, though small ones can be far off."}, "notes": ["The gradients are for atoms at rest. Vzz is the tensor's principal value of largest size. A coupling is the size of eQVzz/h, for the isotope's tabulated quadrupole moment Q (Stone, IAEA, INDC(NDS)-0833, 2021). A site's number counts its element's sites in the structure's order."], "caution": "Some of these results are doubtful; see the notes after them.", "values": {"sites": {"Sc1": {"Vzz_1e21_V_per_m2": -0.41, "asymmetry": 0.26, "isotope": "45Sc", "quadrupole_coupling_size_MHz": 2.16, "highest_NQR_line_MHz": 0.46}, "Sc2": {"Vzz_1e21_V_per_m2": 0.18, "asymmetry": 0.93, "isotope": "45Sc", "quadrupole_coupling_size_MHz": 0.967, "highest_NQR_line_MHz": 0.188}, "Cu": {"Vzz_1e21_V_per_m2": -0.36, "asymmetry": 0.14, "Vzz_axis": "along a", "isotope": "63Cu", "quadrupole_coupling_size_MHz": 1.92, "highest_NQR_line_MHz": 0.965}, "Zn1": {"Vzz_1e21_V_per_m2": null}, "Zn2": {"Vzz_1e21_V_per_m2": -0.19, "asymmetry": 0.48, "isotope": "67Zn", "quadrupole_coupling_size_MHz": 0.552, "highest_NQR_line_MHz": 0.159}, "Zn3": {"Vzz_1e21_V_per_m2": null}}}, "structure": {"cell": {"a": 4.69, "b": 14.061, "c": 6.632}, "sites": [["Sc", "4k", 0, 0, 0.2448], ["Sc", "8n", 0, 0.3356, 0.2472], ["Cu", "2b", 0.5, 0, 0], ["Zn", "2c", 0.5, 0, 0.5], ["Zn", "4i", 0, 0.1689, 0], ["Zn", "4j", 0, 0.1681, 0.5]], "relaxed_in": "r²SCAN", "starting_structure": "a calculated one from the Alexandria database"}, "ground_state": {"method": "r²SCAN", "program": "dft", "energy_above_hull_meV_per_atom": 4, "magnetic_order": "none"}, "notes_on_the_results": {"notes": ["In 10²¹ V/m², Vzz comes out as −0.07 (asymmetry 0.32) at Zn1 and −0.19 (asymmetry 0.32) at Zn3. That isn't given as a value, since it changes much with the k-points.", "At Cu, a coarser mesh of k-points changes the gradient by 10%.", "By Löwdin's projections, Cu's d orbitals hold 9.69 electrons, and dxy + dx²−y² − (dxz + dyz)/2 − dz² is 0.00, with z along the axis of Vzz. These counts move charge from anions to cations, so they compare only between sites with like neighbours, and to about 0.03 electron. A positive imbalance makes Vzz more positive, but uneven p orbitals, which aren't counted, often outweigh it.", "At Sc1, Sc2 and Zn2, a coarser mesh of k-points may change the gradient by up to a quarter, or by 0.04 × 10²¹ V/m² where it is small.", "Where the asymmetry is near 1, Vzz's sign and axis say little."]}, "run_times": {"this_property": ["r²SCAN single point with electric field gradients, 2 runs (12 atoms): 14 s (432 k-points) and 20 s (900 k-points) on 16 vCPUs (AMD EPYC).", "r²SCAN single point (12 atoms, 432 k-points): 17 s on 16 vCPUs (AMD EPYC).", "Together these used 14 vCPU-minutes."]}}